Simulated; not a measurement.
{"material": "amorphous Al₀.₇Nb₀.₃O₁.₈ on 4H-SiC", "family": "amorphous insulators on GaN and silicon carbide", "design": {"channel": "4H-SiC", "host": "Al", "guest": "Nb", "share": 0.3, "nitrogen": 0}, "what": "one cell of amorphous Al₀.₇Nb₀.₃O₁.₈", "formula": "Al28Nb12O72", "method": "Quenched from the melt with the learned potential PET-MAD, which also gave the vibrations, and relaxed with its cell in r²SCAN (our DFT code). The gap with vibrations is from one snapshot, so its difference from the gap at rest is noisy. A gap is at Γ. It passes over one filled level for every 20 anions, and up to as many empty ones that are spread over fewer than ten atoms. Our DFT code is version 0.2.0, and VASP is version 6.6.1, in our patched build r10. PET-MAD gives forces in two ways, as the gradient of its energy and by a quicker direct prediction, which needn't agree with it. This cell was quenched with the gradient, and the glasses in the method's own check against measurements with the direct forces. The optical permittivity is from r²SCAN in VASP.", "check_against_measurements": {"summary": "Barriers for holes were compared with 18 photoemission values from three groups, mostly of simple oxides on GaN. A change of insulator within one group's values was 0.63 eV off, against 1.03 eV for predicting no change, but among the metal oxides alone it was hardly better than predicting no change. Barriers for electrons failed the same check (1.6 eV off, no better than no change), and oxynitrides, the interface's own dipole and the other properties are unchecked.", "properties": {"barrier for holes": {"bar": "missed, with an error in a change of 0.63 eV, where 0.5 was allowed and predicting no change gives 1.03", "least_change_taken_as_resolved": "0.65 eV"}}, "failed": {"barrier for electrons": "an error in a change of 1.63 eV, against a bar of 0.50 and 1.60 for predicting no change"}}, "known_limit": "Against 12 measured cases on GaN and SiC, ten of this method's conduction edges were within about 0.8 eV, as often high as low. MgO's was about 3 eV too low, and that of an oxide of Al and Ti 1.5 eV too high. So a change in the barrier for electrons between insulators was no better than predicting none.", "caveats": ["By our own rule, a cell is partly crystallised if its cations' strongest Bragg peak is over half a perfect crystal's. Glassy ones have 0.15 to 0.4 of it, and some lie between.", "The hybrid's gaps of these glasses can miss those of real films by about 2 eV either way. Silica's is 9.9 eV against a measured 8.9 (Afanas'ev and Stesmans, 2000), and MgO's barriers on GaN are 2.3 eV for holes and 0.1 for electrons, against a measured 1.2 and 2.8 (Supardan and colleagues, 2019)."], "quench_ps": 13.8, "partly_crystallised": false, "density_g_cm3": 3.486, "optical_permittivity_zz": 3.327, "gap_ev": {"r2scan": 3.864, "hse06": 5.013, "dielectric_dependent_pbe0": 6.277, "dielectric_dependent_pbe0_with_vibrations": 6.159}, "cations": {"Al": {"anions_around": 4.5, "median_bond_angstrom": 1.809}, "Nb": {"anions_around": 5.667, "median_bond_angstrom": 1.963}}, "largest_force_left_ev_angstrom": 0.021, "structure_from_learned_potential": {"lattice_angstrom": [[11.331, 0.0, 0.0], [0.0, 11.331, 0.0], [0.0, 0.0, 11.331]], "sites_fractional": [["O", 0.5328, 0.9417, 0.9499], ["O", 0.7264, 0.9076, 0.1171], ["O", 0.1378, 0.0669, 0.6766], ["Al", 0.0193, 0.8018, 0.1937], ["Al", 0.2522, 0.2613, 0.7563], ["O", 0.8871, 0.2941, 0.7201], ["O", 0.5334, 0.3108, 0.9301], ["Al", 0.8187, 0.4398, 0.6886], ["Al", 0.0825, 0.5928, 0.0132], ["O", 0.0211, 0.1827, 0.2225], ["Al", 0.907, 0.9075, 0.7483], ["O", 0.236, 0.9215, 0.947], ["O", 0.1129, 0.4475, 0.9395], ["Al", 0.4519, 0.6608, 0.9166], ["Al", 0.6383, 0.8777, 0.8569], ["Al", 0.2457, 0.0887, 0.5672], ["Nb", 0.2051, 0.7062, 0.4517], ["O", 0.5146, 0.525, 0.8079], ["Al", 0.0016, 0.3664, 0.8416], ["O", 0.378, 0.4065, 0.4057], ["O", 0.4117, 0.7581, 0.0289], ["O", 0.3278, 0.6343, 0.3212], ["Nb", 0.5513, 0.1189, 0.9065], ["Al", 0.0166, 0.1761, 0.6639], ["O", 0.7714, 0.329, 0.1099], ["O", 0.9515, 0.4996, 0.7625], ["O", 0.3458, 0.6732, 0.8051], ["Al", 0.5219, 0.3605, 0.7732], ["O", 0.3426, 0.6162, 0.5429], ["O", 0.2155, 0.5473, 0.1058], ["O", 0.0912, 0.6819, 0.883], ["O", 0.1802, 0.5285, 0.7088], ["O", 0.7931, 0.4912, 0.2784], ["O", 0.9744, 0.869, 0.0503], ["O", 0.1153, 0.1169, 0.9846], ["Nb", 0.6639, 0.3084, 0.256], ["Al", 0.7481, 0.783, 0.2093], ["O", 0.8734, 0.0911, 0.0473], ["O", 0.9362, 0.2848, 0.9633], ["O", 0.5962, 0.7269, 0.8635], ["O", 0.573, 0.5881, 0.4303], ["Al", 0.6625, 0.3042, 0.5497], ["O", 0.3187, 0.3879, 0.8296], ["O", 0.2247, 0.0855, 0.4143], ["O", 0.9067, 0.0672, 0.7128], ["O", 0.2723, 0.0524, 0.1555], ["Nb", 0.3908, 0.9171, 0.0682], ["Al", 0.3914, 0.3174, 0.5239], ["O", 0.5923, 0.962, 0.515], ["O", 0.4341, 0.4108, 0.6425], ["Nb", 0.9441, 0.1544, 0.3695], ["O", 0.8989, 0.0052, 0.4255], ["O", 0.5866, 0.4317, 0.1665], ["O", 0.827, 0.6474, 0.4923], ["O", 0.7215, 0.1826, 0.8602], ["Al", 0.7907, 0.1703, 0.7252], ["Al", 0.2675, 0.1415, 0.0165], ["O", 0.0113, 0.2097, 0.509], ["Al", 0.7876, 0.2145, 0.9985], ["O", 0.6941, 0.7975, 0.3567], ["O", 0.042, 0.9231, 0.8345], ["Nb", 0.2751, 0.4309, 0.9952], ["O", 0.0732, 0.9348, 0.2643], ["O", 0.7111, 0.1615, 0.5939], ["O", 0.3805, 0.0229, 0.6084], ["O", 0.7026, 0.6564, 0.1294], ["O", 0.4988, 0.9516, 0.1841], ["O", 0.9347, 0.5577, 0.06], ["O", 0.8896, 0.7519, 0.2445], ["O", 0.2964, 0.8362, 0.2032], ["Al", 0.242, 0.6824, 0.1965], ["Al", 0.822, 0.7149, 0.63], ["Al", 0.6304, 0.0336, 0.1786], ["Nb", 0.739, 0.9285, 0.4407], ["O", 0.7909, 0.4193, 0.5345], ["O", 0.6899, 0.5036, 0.9551], ["Al", 0.0511, 0.6317, 0.7345], ["Nb", 0.7289, 0.5375, 0.4251], ["O", 0.8103, 0.2398, 0.3386], ["Al", 0.4209, 0.5509, 0.4113], ["O", 0.7076, 0.0237, 0.3145], ["Al", 0.8444, 0.9419, 0.0193], ["O", 0.1245, 0.7331, 0.0915], ["O", 0.1188, 0.7008, 0.3079], ["O", 0.2771, 0.2913, 0.0681], ["Al", 0.0982, 0.8292, 0.9526], ["Nb", 0.2246, 0.9716, 0.2935], ["O", 0.6641, 0.3708, 0.7007], ["Al", 0.655, 0.5879, 0.8242], ["O", 0.2488, 0.8598, 0.4432], ["O", 0.5156, 0.2228, 0.5273], ["O", 0.7909, 0.867, 0.6147], ["O", 0.602, 0.002, 0.7616], ["O", 0.6304, 0.3712, 0.4077], ["O", 0.2761, 0.1408, 0.849], ["O", 0.5009, 0.1971, 0.7556], ["Nb", 0.3367, 0.5471, 0.7014], ["O", 0.7933, 0.9006, 0.8726], ["O", 0.9403, 0.7476, 0.7208], ["O", 0.4194, 0.1022, 0.0096], ["Al", 0.1585, 0.0303, 0.8437], ["Al", 0.0023, 0.1755, 0.0659], ["Al", 0.5553, 0.4341, 0.0164], ["O", 0.2805, 0.2401, 0.602], ["O", 0.1054, 0.6835, 0.5768], ["O", 0.6528, 0.1236, 0.0466], ["Nb", 0.786, 0.5195, 0.1079], ["O", 0.7494, 0.595, 0.7063], ["O", 0.5735, 0.1825, 0.2413], ["O", 0.0988, 0.2777, 0.7578], ["O", 0.4255, 0.523, 0.0068], ["Nb", 0.5321, 0.0754, 0.6178]]}, "structure_after_r2scan": {"lattice_angstrom": [[11.407, -0.372, -0.179], [-0.372, 11.364, 0.119], [-0.179, 0.119, 11.121]], "sites_fractional": [["O", 0.5277, 0.9428, 0.9497], ["O", 0.7323, 0.9053, 0.1158], ["O", 0.1376, 0.0563, 0.6779], ["Al", 0.0144, 0.7731, 0.1957], ["Al", 0.2455, 0.2629, 0.7524], ["O", 0.8767, 0.3095, 0.7331], ["O", 0.535, 0.3086, 0.9252], ["Al", 0.8131, 0.4487, 0.6957], ["Al", 0.0909, 0.5888, 0.0064], ["O", 0.0148, 0.1703, 0.2266], ["Al", 0.9034, 0.909, 0.7521], ["O", 0.2347, 0.924, 0.9518], ["O", 0.117, 0.4462, 0.9337], ["Al", 0.4497, 0.6738, 0.9384], ["Al", 0.6345, 0.8817, 0.8602], ["Al", 0.2466, 0.0804, 0.5699], ["Nb", 0.1965, 0.6996, 0.4445], ["O", 0.5177, 0.5174, 0.801], ["Al", 0.0011, 0.3666, 0.8326], ["O", 0.3679, 0.4077, 0.3979], ["O", 0.3916, 0.7531, 0.054], ["O", 0.3173, 0.6406, 0.3118], ["Nb", 0.5552, 0.1201, 0.9059], ["Al", 0.0235, 0.1585, 0.6529], ["O", 0.7717, 0.3424, 0.1059], ["O", 0.9561, 0.5088, 0.7577], ["O", 0.3576, 0.6704, 0.8106], ["Al", 0.5222, 0.3591, 0.7664], ["O", 0.3412, 0.6131, 0.5381], ["O", 0.2296, 0.5559, 0.09], ["O", 0.0991, 0.6884, 0.8802], ["O", 0.1853, 0.5314, 0.7115], ["O", 0.7843, 0.491, 0.2781], ["O", 0.9712, 0.8543, 0.0539], ["O", 0.1195, 0.115, 0.9935], ["Nb", 0.6677, 0.3087, 0.2525], ["Al", 0.7378, 0.7732, 0.199], ["O", 0.8745, 0.089, 0.0425], ["O", 0.9444, 0.285, 0.9671], ["O", 0.5915, 0.7295, 0.8765], ["O", 0.566, 0.5893, 0.4209], ["Al", 0.6614, 0.309, 0.5488], ["O", 0.3148, 0.3884, 0.8283], ["O", 0.2136, 0.082, 0.4159], ["O", 0.9025, 0.0711, 0.7153], ["O", 0.2819, 0.0553, 0.1625], ["Nb", 0.3935, 0.9335, 0.0833], ["Al", 0.3871, 0.3162, 0.5172], ["O", 0.6006, 0.9792, 0.4947], ["O", 0.4259, 0.4072, 0.64], ["Nb", 0.9222, 0.1451, 0.3631], ["O", 0.9056, 0.9933, 0.4654], ["O", 0.5668, 0.4054, 0.165], ["O", 0.8184, 0.6567, 0.4907], ["O", 0.7222, 0.1823, 0.8616], ["Al", 0.7944, 0.1752, 0.7275], ["Al", 0.2736, 0.1474, 0.0229], ["O", 0.0029, 0.2018, 0.502], ["Al", 0.7938, 0.2211, 0.0031], ["O", 0.7082, 0.8067, 0.348], ["O", 0.0336, 0.929, 0.8463], ["Nb", 0.2795, 0.4322, 0.9915], ["O", 0.0601, 0.9159, 0.264], ["O", 0.7094, 0.1693, 0.5943], ["O", 0.3809, 0.0173, 0.6013], ["O", 0.672, 0.6505, 0.1255], ["O", 0.5168, 0.951, 0.1897], ["O", 0.9419, 0.5547, 0.0468], ["O", 0.8709, 0.7018, 0.2027], ["O", 0.2969, 0.8498, 0.2108], ["Al", 0.2784, 0.6958, 0.1637], ["Al", 0.8213, 0.7147, 0.633], ["Al", 0.6551, 0.0348, 0.1871], ["Nb", 0.75, 0.9277, 0.4515], ["O", 0.788, 0.4319, 0.537], ["O", 0.6946, 0.5106, 0.9586], ["Al", 0.0562, 0.6394, 0.7304], ["Nb", 0.719, 0.5402, 0.4219], ["O", 0.8196, 0.2598, 0.3402], ["Al", 0.4099, 0.5546, 0.4046], ["O", 0.7676, 0.0359, 0.3071], ["Al", 0.8526, 0.9382, 0.0193], ["O", 0.1287, 0.7288, 0.0977], ["O", 0.0847, 0.6906, 0.3234], ["O", 0.2825, 0.2954, 0.0738], ["Al", 0.0964, 0.8285, 0.9585], ["Nb", 0.2097, 0.9694, 0.2975], ["O", 0.6597, 0.3728, 0.6971], ["Al", 0.6492, 0.5957, 0.8304], ["O", 0.2416, 0.8573, 0.4366], ["O", 0.5092, 0.2246, 0.5249], ["O", 0.7765, 0.861, 0.6227], ["O", 0.6018, 0.0002, 0.7567], ["O", 0.6281, 0.3731, 0.4045], ["O", 0.2738, 0.1483, 0.8528], ["O", 0.5024, 0.1901, 0.7524], ["Nb", 0.3413, 0.5468, 0.7023], ["O", 0.7908, 0.8989, 0.8729], ["O", 0.9465, 0.758, 0.7145], ["O", 0.422, 0.1026, 0.0137], ["Al", 0.1583, 0.0311, 0.8521], ["Al", 0.0072, 0.1737, 0.0651], ["Al", 0.5594, 0.4333, 0.0125], ["O", 0.2772, 0.2331, 0.5999], ["O", 0.1093, 0.6838, 0.58], ["O", 0.6581, 0.1292, 0.0535], ["Nb", 0.7959, 0.5439, 0.1125], ["O", 0.7481, 0.5995, 0.7166], ["O", 0.5968, 0.1645, 0.2626], ["O", 0.0918, 0.2717, 0.7496], ["O", 0.435, 0.525, 0.0062], ["Nb", 0.5346, 0.075, 0.6093]]}, "run_times": ["r²SCAN and HSE06 on the channel's crystal in our DFT code (8 atoms): 8 s on 16 vCPUs (Intel Xeon).", "melt and quench of the insulator on the channel with PET-MAD, 10 runs (292 atoms): 1,236 to 1,705 s each on 16 vCPUs (AMD EPYC, Intel Xeon).", "r²SCAN relaxation of the stack in our DFT code, 10 runs (388 atoms): 157 to 416 s each on 16 vCPUs (AMD EPYC, Intel Xeon).", "melt, quench and vibrations of the glass with PET-MAD, on its energy's gradient, 6 runs (112 atoms): 5,863 to 6,122 s each on 4 vCPUs (AMD EPYC).", "r²SCAN relaxation of the glass in our DFT code, 6 runs (112 atoms): 132 to 457 s each on 16 vCPUs (AMD EPYC).", "levels of the glass in our DFT code, once with HSE06 and twice with dielectric-dependent PBE0, 6 runs (112 atoms): 163 to 801 s each on 16 vCPUs (AMD EPYC, Intel Xeon)."]}